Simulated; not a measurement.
{"formula": "NiRh4ZnAl2", "space_group": "P4/mmm", "property": "plasma frequency and Fermi velocity", "method": {"name": "r²SCAN", "program": "The DFT code and BoltzTraP2 26.3.1", "known_error": "In our tests on 28 metals, its plasma frequencies missed the measured ones by 13% in the median and were mostly too high, most of all in the magnets Fe and FeSn, at 1.7 and 2.6 times the measured."}, "notes": ["BoltzTraP2 interpolated the bands from 189 irreducible k-points. The sums over the Fermi surface are at 300 K, without spin–orbit coupling. The plasma frequency is Drude's, unscreened. All electrons are taken to have one mean free path λ, which isn't calculated. Correlations that make electrons heavier are left out.", "These are the figures of the magnetic order that is given, and can change much with that order.", "The remaining notes are on the crystal's structure and ground state.", "r²SCAN can give a metal moments that are too large, or that the real one lacks, and can choose the wrong order."], "structure": {"cell": {"a": 4.194, "c": 5.934}, "sites": [["Ni", "1a", 0, 0, 0], ["Rh", "4i", 0, 0.5, 0.2465], ["Zn", "1d", 0.5, 0.5, 0.5], ["Al", "1b", 0, 0, 0.5], ["Al", "1c", 0.5, 0.5, 0]], "relaxed_in": "r²SCAN", "starting_structure": "a calculated one from the Open Quantum Materials Database"}, "values": {"plasma_frequency_eV": 4.43, "rms_fermi_velocity_1e5_m_per_s": 5.31, "resistivity_times_mean_free_path_1e-16_ohm_m2": 17.7, "lowest_plasma_frequency_eV": 4.36, "highest_plasma_frequency_eV": 4.47, "resistivity_times_mean_free_path_along_best_axis_1e-16_ohm_m2": 17.2, "resistivity_times_mean_free_path_along_worst_axis_1e-16_ohm_m2": 19.0, "spin_polarisation_of_current_percent": 45}, "ground_state": {"method": "r²SCAN", "program": "dft", "energy_above_hull_meV_per_atom": 24, "magnetic_order": "ferromagnetic"}, "notes_on_the_results": {"notes": ["The plasma frequency is 4.47 eV in the ab plane and 4.36 along c, with a root mean square of 4.43.", "The resistivity times λ is 17.2 × 10⁻¹⁶ Ω m² in the ab plane and 19.0 along c, with a harmonic mean of 17.7.", "The mean plasma frequency is 3.77 eV for the majority spin and 2.33 eV for the minority spin, which add in squares. In these sums the two spins have 0.13 and 0.22 states per eV and atom, with root-mean-square velocities of 7.50 and 3.49 × 10⁵ m/s. With one relaxation time, the current's spin polarisation is 45%, in favour of the majority spin."]}, "run_times": {"this_property": ["r²SCAN single point with band energies, 3 runs (8 atoms, 810 k-points, spin-polarised): from 10 s (bands at 84 k-points) to 17 s (bands at 320 k-points) on 16 vCPUs (AMD EPYC), summing to 38 s.", "BoltzTraP2, band interpolation and Boltzmann transport, 2 runs (8 atoms): 27 s (14 bands, 189 irreducible k-points) and 29 s (15 bands, 84 irreducible k-points) on 4 vCPUs (AMD EPYC).", "Together these used 14 vCPU-minutes."]}}